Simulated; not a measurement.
{"formula": "Ag2HgSnSeS3", "space_group": "Cm", "property": "band gap under pressure", "method": {"name": "r²SCAN+rVV10, from cells of slightly less and more volume with the shape and atoms relaxed, at 0 K", "program": "dft", "known_error": "In our tests of r²SCAN on nine mostly stiff crystals without moments, the gap's dE/d ln V was on average 1.0 eV from the measured one and its dE/dP 7 meV per GPa, though a soft crystal's error per GPa can be many times that."}, "notes": ["The remaining notes are on the crystal's structure and ground state.", "The ground state's two gaps alone don't show whether spin–orbit coupling has inverted the bands.", "r²SCAN+rVV10 puts Cu's and Ag's filled d levels too high, so such a compound's gap is typically 0.6 to 1.1 eV too narrow, and can close."], "caution": "Some of these results are doubtful; see the notes after them.", "values": {"gap_slope_with_pressure_meV_per_GPa": 47.8, "gap_slope_with_log_volume_eV": -2.4, "least_direct_gap_slope_with_log_volume_eV": -2.4, "hydrostatic_bulk_modulus_GPa": 50.2}, "structure": {"cell": {"a": 8.246, "b": 8.095, "c": 7.248, "beta": 124.23}, "sites": [["Ag", "4b", 0, 0.2254, 0], ["Hg", "2a", 0.466, 0, 0.4846], ["Sn", "2a", 0.9735, 0, 0.4836], ["Se", "2a", 0.3462, 0, 0.7523], ["S", "2a", 0.8483, 0, 0.7147], ["S", "4b", 0.3643, 0.2616, 0.2386]], "relaxed_in": "r²SCAN+rVV10", "starting_structure": "a calculated one from the Open Quantum Materials Database"}, "ground_state": {"method": "r²SCAN+rVV10", "program": "dft", "energy_above_hull_meV_per_atom": 31, "band_gap_eV": 0.19, "band_gap_with_spin_orbit_eV": 0.19, "magnetic_order": "none"}, "notes_on_the_results": {"notes": ["With 1% less and more volume (steps of 0.01 in ln V), and the shape and atoms relaxed, the pressure changes by +0.50 and −0.51 GPa, which is a bulk modulus of 50.2 GPa. Each 1% of volume changes a by 0.26%, b by 0.45% and c by 0.35%, and the angles too.", "The r²SCAN+rVV10 gap changes by +26 meV when squeezed and by −22 meV when stretched, so dE/d ln V is −2.40 eV and dE/dP is 47.8 meV per GPa.", "The gap stays direct, so the least direct gap has nearly the same slope.", "Spin–orbit coupling may invert the bands, and these values, which leave it out, could then be far off."]}, "run_times": {"this_property": ["r²SCAN+rVV10 relaxation in a fixed cell, 9 runs (8 atoms, 200 k-points): from 11 s (1 step) to 3.5 min (8 steps) on 16 vCPUs, summing to 12 min.", "r²SCAN+rVV10 single point with band energies, 3 runs (8 atoms, 128 k-points, bands at 172 k-points): 11 to 30 s each on 16 vCPUs (AMD EPYC), summing to 54 s.", "Together these used 3.4 vCPU-hours."]}}